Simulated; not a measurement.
{"formula": "CsBr", "space_group": "Pm-3m", "property": "the gap and the moments in a hybrid functional", "method": {"name": "a hybrid functional, starting from the crystal as relaxed in r²SCAN+rVV10", "program": "dft", "settings": {"hybrid": "B3LYP"}, "run_in": "B3LYP", "as_run": ["The DFT code calculated the crystal as relaxed in r²SCAN+rVV10, with no atom moved, in B3LYP, which has 20% exact exchange at every range, with parameters fitted to molecules."], "in_general": "Bands and any moments are made self-consistent in the hybrid from the ground state's magnetic order, with atoms held and without spin–orbit coupling. The less a crystal screens, the more exact exchange it needs. In our tests against 125 nonmagnetic solids' measured gaps, HSE06 was mostly nearer where PBE0 gave under 5 eV, which averaged 0.5 too wide. PBE0 was nearer above. Beyond 6.5 eV both fell short. The DFT code gives the levels and the moments, and our own scripts find the band edges among them."}, "notes": ["The DFT code calculated the crystal as relaxed in r²SCAN+rVV10, with no atom moved, in B3LYP, which has 20% exact exchange at every range, with parameters fitted to molecules."], "structure": {"cell": {"a": 4.261}, "sites": [["Cs", "1a", 0, 0, 0], ["Br", "1b", 0.5, 0.5, 0.5]], "relaxed_in": "r²SCAN+rVV10", "starting_structure": "a measured one from the Crystallography Open Database"}, "values": {"band_gap_by_B3LYP_in_eV": 6.15}, "notes_on_the_results": {"notes": ["Band gap (B3LYP): 6.15 eV, direct, at Γ. r²SCAN+rVV10's own gap is 5.29 eV, and direct."]}, "run_times": {"this_calculation": ["B3LYP single point with band energies (2 atoms, 54 k-points, bands at 3 k-points): 6 s on 16 vCPUs (AMD EPYC)."]}}